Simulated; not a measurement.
{"formula": "Sc8Ga2Sn", "space_group": "C2/m", "property": "magnetic ground state among collinear orders", "method": {"name": "r²SCAN", "program": "dft", "known_error": "On metals with no moment on V to Ni or in an f shell in our tests, it told rightly whether a magnet has a net moment or is an antiferromagnet in 4 of 7, gave moments to 7 of 18 that have no magnetic order, and made weak magnets' moments several times too large. Its competing phases and elements may have used any of our builds. Put on one zero, their energies agreed within 0.13 meV per atom in nine of ten, but about one magnetic run in fifty ended in another state."}, "notes": ["The moments are spins alone, and a site's is that within a sphere whose radius is about 0.4 of its atom's shortest bond.", "A label such as Sc1 counts that element's sites, in the structure's order.", "The values with spin–orbit coupling rest on a further run, with no atom moved and the spins started along c. All the others leave it out.", "The polarisation is averaged over about 0.1 eV."], "caution": "Some of these results are doubtful; see the notes after them.", "values": {"magnetic_order": "ferromagnetic", "kind_of_order_is_decided_in_this_method": false, "net_moment_μB_per_formula_unit": 3.46, "magnetisation_T": 0.17, "site_moments_μB": {"Sc1": 0.28, "Sc2": 0.04, "Sc3": 0.28, "Sc4": 0.45, "Ga": -0.03, "Sn": -0.06}, "spin_polarisation_at_fermi_level_percent": 17, "with_spin_orbit": {"sizes_of_spin_moments_μB": {"Sc": {"from": 0.04, "to": 0.44}}, "net_spin_moment_μB_per_formula_unit": 3.39}, "without_it_on_the_same_k_points": {"sizes_of_spin_moments_μB": {"Sc": {"from": 0.04, "to": 0.44}}, "net_spin_moment_μB_per_formula_unit": 3.39}, "list_of_orders": [{"order": "parallel spins", "energy_meV_per_magnetic_atom": 0}, {"order": "spins opposed in none of the Sc1–Sc3 pairs at 3.29 Å, none of the Sc4–Sc4 pairs at 3.29 Å and all of the Sc3–Sc4 pairs at 3.35 Å", "energy_meV_per_magnetic_atom": 0.7}, {"order": "spins opposed in all of the Sc1–Sc3 pairs at 3.29 Å, none of the Sc4–Sc4 pairs at 3.29 Å and none of the Sc3–Sc4 pairs at 3.35 Å", "energy_meV_per_magnetic_atom": 0.9}]}, "structure": {"cell": {"a": 15.568, "b": 4.604, "c": 7.494, "beta": 116.24}, "sites": [["Sc", "4i", 0.1038, 0, 0.4613], ["Sc", "4i", 0.1807, 0, 0.9336], ["Sc", "4i", 0.3346, 0, 0.7621], ["Sc", "4i", 0.4634, 0, 0.2576], ["Ga", "4i", 0.2989, 0, 0.3425], ["Sn", "2a", 0, 0, 0]], "relaxed_in": "r²SCAN", "starting_structure": "a calculated one from the Alexandria database"}, "ground_state": {"method": "r²SCAN", "program": "dft", "energy_above_hull_meV_per_atom": 61}, "notes_on_the_results": {"notes": ["By their coarse meshes of k-points, the list's energies can be several meV off.", "The magnetic order is undecided, since the lowest states are too close to rank with confidence. One of them has opposed spins and no net moment, and the values are for another. DFT often gives a metal weak moments that the real one lacks, so this one's may not be real.", "No state is clearly lower than this one, of those found from 42 collinear starts. The list's distances and energies, per magnetic atom, are from rougher runs with fewer k-points, on the structure relaxed from parallel spins. With the two compared states relaxed and with the full k-points, the best other state lies 0.1 meV per magnetic atom lower. That is so slight that parallel spins are shown by convention. The list leaves out further states, from +1.1 up. The atoms that count as magnetic here are 3/4 of the Sc."]}}